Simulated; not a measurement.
{"formula": "MgHg2Se3", "space_group": "Imm2", "property": "point defect", "of": {"defect": "Li on Hg's site"}, "method": {"name": "r²SCAN+rVV10 supercell at one k-point, searched from several starting structures in PBEsol, corrected for its size, and set against HSE06's band edges", "program": "VASP 6.6.1, with our DFT code for the band edges and the permittivity, and pydefect 0.10.1 for the correction", "known_error": "Twenty-four acceptors' levels were 0.26 eV from measured ones on average, and mostly too deep; formation energies were 0.5 eV off for Schottky and Frenkel pairs, nearly all in halides, and a like calculation of neutral oxygen vacancies was 0.8 eV off."}, "notes": ["Only the nearest neighbours are listed, so longer bonds may be left out."], "caution": "Some of these results are doubtful; see the notes after them.", "values": {"host_band_gap_eV": 0.97, "stable_charges": [0, -1], "transition_levels": [{"charges": "0/-1", "above_valence_band_eV": 0.03, "below_conduction_band_eV": 0.94, "kind": "shallow acceptor"}], "formation_energy_with_fermi_level_at_valence_band_top_eV": {"+1": 1.15, "0": 0.86, "-1": 0.89}, "formation_energy_with_fermi_level_in_mid_gap_eV": 0.4, "growth_for_these_energies": {"favours_the_defect": "most", "chemical_potentials_from_elements_at_0_K_eV": {"Li": -2.1, "Hg": -0.44}, "in_equilibrium_with": ["the phases into which the crystal would decompose, in its place", "solid HgSe from the Materials Project", "solid MgSe from the Materials Project", "solid Li₂Se from the Materials Project", "solid MgSe₂ from the Materials Project"]}}, "structure": {"cell": {"a": 4.314, "b": 12.865, "c": 6.041}, "sites": [["Mg", "2a", 0, 0, 0], ["Hg", "4d", 0, 0.3343, 0.0058], ["Se", "2b", 0, 0.5, 0.2712], ["Se", "4d", 0, 0.1619, 0.2479]], "relaxed_in": "r²SCAN+rVV10", "starting_structure": "a calculated one from the Alexandria database"}, "ground_state": {"method": "r²SCAN+rVV10", "program": "our DFT code", "energy_above_hull_meV_per_atom": 36, "magnetic_order": "none"}, "notes_on_the_results": {"notes": ["Charges from +1 to −1 were calculated, in a supercell of 48 atoms whose images lie 10.5 Å apart. There, at one mean-value k-point, away from Γ, VASP relaxed ten defect structures with PBEsol, and then, with r²SCAN+rVV10, the best at each charge that the defect held. A relaxation stops, often at its first step in the second functional, once it is predicted to gain under 4 meV more in the first or 8 meV in the second, and that gain is counted. One that runs out of steps may have up to 50 meV left. The size correction (after Kumagai and Oba) uses a static permittivity of 14.3 to 16.9 by axis, from our DFT code's perturbation theory with r²SCAN. That functional gives this crystal a direct gap of only 0.53 eV, so the permittivity is a rough one, from a coarse k-mesh that avoids the points of high symmetry.", "Aligned by the mean electrostatic potential, HSE06's valence-band top lies 0.26 eV below r²SCAN+rVV10's, and its conduction-band bottom 0.23 eV above r²SCAN+rVV10's, whose gap is 0.48 eV with the supercell's settings. These values leave out spin–orbit coupling, which narrows the ground state's gap by 0.08 eV. Unless it is said below, a deep level stays put while those edges move, so its depth changes by that edge's shift.", "The level (0/−1) is shallow: no deeper state of its hole was found by a search that began in PBEsol, and a hydrogen-like model with a calculated band mass of 0.51 free-electron masses binds it by roughly 0.03 eV. No positive state was found to be stable in the gap (though the crossing (+1/−1) lies only 0.13 eV inside the valence band).", "At a charge of −1, it has 4 Se at 2.54 Å, where Hg had 4 Se at 2.66 Å.", "At a charge of +1 it or the atoms near it can rearrange, but the best such structure that was found misses being stable by 0.29 eV where it comes nearest: it has 4 Se at 2.42 to 2.57 Å, where Hg had 4 Se at 2.66 Å, and lies 0.5 Å off the site, and 2 Se atoms have moved 1.0 Å off their sites, and two Se have formed a bond of 2.41 Å.", "These energies put the crystal 36 meV per atom above its competing phases of other formulas, so it is taken as level with them, which narrows the chemical potentials' range or fixes them.", "With the Fermi level less than 0.08 eV below the conduction-band bottom its energy is below zero, so it would form until it had pushed the Fermi level back.", "The remaining notes are on the crystal's structure and ground state.", "In r²SCAN+rVV10, a gap as narrow as this crystal's is often half the real one, or less."]}, "run_times": {"this_property": ["Our DFT code, r²SCAN single point, 2 runs (6 atoms): 7 s (72 k-points) and 12 s (240 k-points) on 4 vCPUs (Intel Xeon 6975P-C).", "Our DFT code, r²SCAN single point with band energies, 2 runs (6 atoms, 135 k-points): 13 s (bands at 4 k-points) and 34 s (bands at 136 k-points) on 4 vCPUs.", "Our DFT code, HSE06 single point (6 atoms, 135 k-points): 59 s on 16 vCPUs (AMD EPYC).", "Our DFT code, r²SCAN single point with band energies (6 atoms, 135 k-points, bands at 4 k-points): 7 s on 4 vCPUs (AMD EPYC).", "Our DFT code, r²SCAN DFPT permittivity and Born charges with their ground state (6 atoms, 48 k-points): 3.3 min on 4 vCPUs (Intel Xeon 6975P-C).", "Our DFT code, r²SCAN DFPT Γ-point phonons with their ground state (6 atoms, 48 k-points): 7.2 min on 4 vCPUs (AMD EPYC).", "pydefect, finite-size charge corrections, 9 runs: 2 to 3 s each on 4 vCPUs (AMD EPYC), summing to 24 s.", "Its runs, timed or not, include those on the perfect crystal, and any on an element, but not those behind its hull of competing phases."]}}